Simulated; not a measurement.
{"material": "amorphous Zn₃₈In₃₃Sn₂₉ oxide", "family": "amorphous oxide semiconductors", "design": {"base": "Zn", "second": "In", "second_percent": 33, "third": "Sn", "third_percent": 29, "fourth": null, "fourth_percent": 0}, "nominal_atomic_percent": {"In": 13.44, "O": 59.27, "Sn": 11.81, "Zn": 15.48}, "method": "One cell of this glass, which learned potentials quenched from the melt and DFT then relaxed. One cell's values scatter about the glass's. Springs kept the hot anions from pairing. So fast a quench leaves more disorder than a real glass has, and the composition may really crystallise or unmix. VASP then calculated the cells in r²SCAN+rVV10 at one k-point, without spin. A cell counts as relaxed if no force is over 0.15 eV/Å. A learned potential proposes how the ions follow a strain or a field, and directions in which it slides are pinned. That can leave one cell's modulus a fifth too high. The moduli are Voigt's averages, an upper bound. Neighbours are counted within 1.32 times the cation's usual distance to its three nearest anions, and their means are over the cations. The mean bond length averages each kind of bond's median. The formation energy is from the elements' crystals and molecules, whose runs had their own cutoff and k-meshes, with no correction. The electrons' responses are plain r²SCAN's. ε∞ is from our DFT code, by perturbation theory on a 3×3×3 mesh, with the cells as VASP had relaxed them. The ions' part of κ is VASP's, with Born charges from a finite field at one k-point. The spectrum is VASP's, of independent electrons on a 3×3×3 mesh, with the empty bands raised by HSE06's shift. Tauc's line is fitted where α is 30,000 to 200,000 per cm, and no gap is given where it ends well below the cells' lowest transitions. The index is at 633 nm, from our DFT code's ε∞, with that spectrum's dispersion.", "check_against_measurements": {"summary": "Against measurements on dense films and bulk glasses of oxides and oxynitrides, this method's mean error, and its root-mean-square error in a change, were: density 1% low and 5% (45 cases); Young's modulus 18% low and 21% (29 cases); index 1% high and 3% (34 cases); dielectric constant κ 3% low and 37% (76 cases); Tauc gap 13% low and 23% (31 cases, and 1 with no value). Over amorphous materials of all sorts, they were 1% high and 2% for 50 bond lengths, and 1% high and 13% for 53 coordination numbers. No formation energy or thermal conductivity was compared. Those cases had ε∞ from VASP's finite field at one k-point, so the index and κ with our DFT code's ε∞ haven't been compared with measurements.", "properties": {"density": {"bar": "met", "least_change_taken_as_resolved": "12%"}, "Young's modulus": {"bar": "missed, with an error in a change of 21% (23% among films), against a bar of 11% and 64% for predicting no change", "least_change_taken_as_resolved": "26%"}, "refractive index": {"bar": "missed, with an error in a change of 4.1% among films, against a bar of 3.5% and 19% for predicting no change", "least_change_taken_as_resolved": "7%"}, "dielectric constant κ": {"bar": "missed, with an error in a change of 37% (45% among films), against a bar of 15% and 90% for predicting no change", "least_change_taken_as_resolved": "57%"}, "mean bond length": {"bar": "missed, with an error in a change of 2.7% among films, against a bar of 2% and 22% for predicting no change", "least_change_taken_as_resolved": "4%"}, "mean coordination number": {"bar": "missed, with an error in a change of 13% (15% among films), against a bar of 10% and 69% for predicting no change", "least_change_taken_as_resolved": "17%"}}}, "atoms_in_the_cell": {"In": 14, "O": 61, "Sn": 12, "Zn": 16}, "density_g_per_cm3": 6.334, "youngs_modulus_gpa": 103.511, "mean_coordination": 5.048, "mean_bond_length_angstrom": 2.076, "formation_energy_ev_per_atom": -1.695, "static_dielectric_constant": 14.018, "refractive_index": 2.162, "bulk_modulus_gpa": 85.949, "shear_modulus_gpa": 39.834, "electronic_dielectric_constant": 4.348, "hse06_gap_between_levels_at_gamma_ev": 2.022, "failures": [], "structure_from_the_learned_potential": {"cubic_cell_side_angstrom": 11.04, "positions_angstrom": {"In": [[0.197, 10.78, 3.259], [6.075, 8.647, 0.596], [7.529, 7.276, 5.827], [0.575, 2.503, 5.951], [1.082, 8.135, 1.275], [4.681, 8.692, 3.87], [10.12, 7.254, 9.022], [9.354, 10.353, 0.475], [7.442, 10.451, 3.45], [0.187, 10.504, 8.652], [3.184, 10.656, 10.552], [9.452, 7.533, 3.194], [9.035, 2.682, 1.845], [6.678, 6.32, 9.217]], "O": [[1.882, 6.753, 5.839], [4.344, 2.319, 3.797], [8.669, 5.908, 9.791], [1.364, 1.172, 4.417], [11.034, 4.415, 5.262], [9.616, 9.298, 9.773], [7.653, 3.659, 5.334], [7.454, 1.708, 2.939], [3.175, 9.168, 5.375], [4.157, 7.538, 7.813], [6.095, 10.522, 7.94], [5.207, 2.6, 6.606], [9.398, 0.147, 4.276], [5.613, 2.313, 0.582], [10.416, 3.555, 0.484], [7.668, 6.109, 3.894], [6.822, 5.856, 7.185], [2.161, 3.338, 7.06], [3.329, 7.131, 3.281], [3.18, 9.77, 8.583], [9.65, 6.598, 5.343], [6.734, 8.373, 9.66], [11.039, 5.578, 8.2], [7.154, 2.676, 8.577], [10.315, 9.226, 1.983], [8.333, 8.817, 4.469], [1.871, 9.474, 2.815], [9.904, 5.211, 2.614], [3.968, 1.414, 9.506], [1.181, 0.732, 7.287], [7.814, 4.298, 0.957], [1.849, 3.021, 9.896], [11.027, 6.779, 0.032], [9.746, 2.899, 3.774], [5.631, 4.616, 2.727], [1.149, 11.022, 10.474], [2.273, 1.692, 1.235], [4.938, 10.33, 0.438], [0.553, 7.037, 3.113], [10.408, 1.47, 9.478], [0.724, 8.461, 8.343], [9.211, 10.812, 7.538], [3.39, 4.564, 1.166], [5.695, 8.383, 5.732], [2.187, 4.016, 3.631], [2.594, 8.525, 10.95], [7.482, 10.231, 1.35], [7.869, 0.334, 9.927], [4.363, 5.183, 5.114], [10.328, 0.969, 1.409], [3.954, 0.273, 6.433], [0.383, 9.515, 5.165], [7.054, 0.615, 5.514], [6.097, 7.955, 2.576], [5.445, 4.654, 9.472], [8.643, 8.247, 7.42], [9.599, 2.254, 6.627], [2.683, 5.965, 9.503], [5.736, 6.547, 0.325], [8.42, 7.052, 1.363], [5.351, 10.656, 3.68]], "Sn": [[2.514, 7.865, 9.034], [9.558, 5.486, 0.527], [6.789, 6.049, 2.042], [5.167, 1.095, 5.112], [8.806, 1.608, 8.396], [7.835, 9.673, 8.632], [9.124, 4.781, 4.545], [0.615, 1.925, 0.028], [8.485, 1.85, 4.927], [3.745, 5.14, 3.115], [4.572, 9.439, 7.106], [1.703, 8.109, 4.403]], "Zn": [[5.452, 1.401, 8.246], [6.35, 0.569, 0.237], [0.228, 6.002, 6.397], [2.489, 1.853, 8.325], [0.648, 5.026, 3.372], [3.602, 2.77, 0.158], [1.403, 4.625, 8.97], [4.125, 5.499, 10.706], [6.608, 3.559, 10.484], [5.801, 2.687, 2.486], [2.481, 2.139, 3.085], [2.028, 10.808, 5.798], [6.569, 3.992, 6.967], [3.798, 6.525, 6.272], [3.662, 3.694, 6.004], [9.563, 9.694, 5.818]]}}, "structure_relaxed_by_dft": {"cubic_cell_side_angstrom": 10.983, "positions_angstrom": {"In": [[0.223, 10.704, 3.248], [6.051, 8.613, 0.599], [7.462, 7.25, 5.764], [0.582, 2.502, 5.903], [1.127, 8.062, 1.292], [4.562, 8.713, 3.77], [10.029, 7.189, 8.942], [9.342, 10.285, 0.463], [7.393, 10.403, 3.42], [0.201, 10.416, 8.581], [3.148, 10.569, 10.502], [9.42, 7.506, 3.183], [8.992, 2.677, 1.838], [6.54, 6.331, 9.145]], "O": [[2.026, 6.733, 5.957], [4.334, 2.33, 3.736], [8.555, 5.881, 9.723], [1.363, 1.159, 4.389], [0.032, 4.415, 5.236], [9.569, 9.239, 9.701], [7.62, 3.653, 5.316], [7.422, 1.695, 2.925], [3.141, 9.162, 5.377], [4.274, 7.53, 7.917], [6.054, 10.464, 7.876], [5.144, 2.628, 6.597], [9.357, 0.141, 4.256], [5.592, 2.314, 0.541], [10.366, 3.541, 0.471], [7.638, 6.077, 3.875], [6.68, 5.87, 7.112], [2.106, 3.348, 7.092], [3.301, 7.059, 3.277], [3.058, 9.73, 8.492], [9.627, 6.592, 5.339], [6.719, 8.359, 9.628], [10.899, 5.474, 8.147], [7.126, 2.704, 8.528], [10.303, 9.165, 1.976], [8.255, 8.776, 4.439], [1.934, 9.387, 2.841], [9.848, 5.188, 2.592], [3.957, 1.355, 9.459], [1.153, 0.741, 7.234], [7.762, 4.28, 0.947], [1.861, 2.979, 9.858], [10.968, 6.754, 0.024], [9.72, 2.892, 3.761], [5.619, 4.59, 2.712], [1.103, 10.909, 10.438], [2.277, 1.62, 1.215], [4.897, 10.282, 0.459], [0.572, 6.977, 3.133], [10.374, 1.476, 9.419], [0.692, 8.363, 8.249], [9.164, 10.779, 7.48], [3.351, 4.506, 1.191], [5.533, 8.226, 5.673], [2.177, 3.959, 3.658], [2.603, 8.434, 10.871], [7.46, 10.186, 1.326], [7.831, 0.36, 9.856], [4.4, 5.138, 5.103], [10.283, 0.963, 1.418], [3.921, 0.321, 6.418], [0.357, 9.421, 5.13], [7.008, 0.647, 5.529], [6.05, 7.934, 2.58], [5.357, 4.627, 9.4], [8.571, 8.214, 7.35], [9.563, 2.279, 6.588], [2.632, 5.893, 9.417], [5.664, 6.52, 0.322], [8.369, 7.042, 1.347], [5.317, 10.63, 3.698]], "Sn": [[2.488, 7.786, 8.941], [9.496, 5.464, 0.499], [6.746, 6.034, 2.028], [5.132, 1.154, 5.102], [8.778, 1.635, 8.346], [7.798, 9.644, 8.574], [9.103, 4.772, 4.551], [0.613, 1.904, 0.031], [8.452, 1.84, 4.904], [3.739, 5.075, 3.138], [4.511, 9.421, 7.073], [1.706, 8.01, 4.464]], "Zn": [[5.437, 1.413, 8.21], [6.318, 0.572, 0.213], [0.321, 5.978, 6.38], [2.489, 1.798, 8.277], [0.657, 4.964, 3.312], [3.595, 2.733, 0.119], [1.392, 4.537, 8.835], [4.045, 5.463, 10.667], [6.581, 3.573, 10.399], [5.78, 2.669, 2.433], [2.486, 2.102, 3.045], [2.004, 10.759, 5.766], [6.527, 3.988, 6.936], [4.134, 6.582, 6.253], [3.598, 3.776, 6.074], [9.496, 9.622, 5.801]]}}, "run_times": ["r²SCAN response to a field in our DFT code, 4 runs (103 atoms): 31 to 38 s each on one H100."]}